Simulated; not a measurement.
{"material": "I4/mcm Mo₂B(001) on Fd-3m PrPt₂(100)", "family": "joints between two conductors", "design": {"substrate": "PrPt2", "film": "Mo2B", "fit": 1}, "method": "One abrupt interface between two stoichiometric slabs in vacuum, at 0 K, with the film strained to the substrate. Indices are on the axes of each space group's standard setting. Each crystal was relaxed beforehand in r²SCAN+rVV10 in VASP. The learned potential PET-MAD ranked its faces and endings, and with D3 chose the arrangement, and but for magnetic metals and some other magnets set the film's thinning and inner displacements and each slab's far face, which DFT holds as they are. r²SCAN+rVV10 in our DFT code (PAW, 480 eV, dipole correction) relaxed up to 6 Å on each side of the interface, and the same atoms of each slab alone, for up to three pairs of endings. The values are those of the pair with the highest work of separation less the cost of its two cuts, which is the potential's less what the bare slabs gain in DFT.", "check_against_measurements": {"summary": "The works were compared with published values for 30 pairs. The 6 pairs of solid elements, whose values rest on estimated surface energies, were 0.27 J/m² off (root mean square), but the 24 of a metal on a carbide, nitride or boride, mostly measured as liquid drops and then raised by 28% (the median by which the solid metals' calculated surface energies exceed their liquids' measured surface tensions), were 1.3 J/m² too high on average, and their differences hardly beat predicting none (1.15 against 1.26 J/m²). The work functions of 41 faces, nearly all of elements, were 0.31 eV off, and 0.11 eV too low on average. Works between other compounds, and the distance, are unchecked. About a fifth of the library was added after this comparison: most of its magnets, ordered alloys and semimetals, every crystal of over 24 atoms, and those with Pr, Nd or a noble gas.", "properties": {"work of separation": {"bar": "missed, with an error in a change of 1.18 J/m², against a bar of 0.45 and 1.44 for predicting no change", "least_change_taken_as_resolved": "1.45 J/m²"}, "contact potential": {"bar": "missed, with an error in a change of 0.41 eV, against a bar of 0.30 and 0.82 for predicting no change", "least_change_taken_as_resolved": "0.45 eV"}}}, "warnings": ["The 4f electrons of Pr are held in the core, as for a trivalent atom, by pslibrary's PAW files with an added f projector that was set by agreement with VASP.", "Nothing tests how far the two crystals would react in time, or whether this interface could be grown. Other faces, endings or oxygen contents can give very different values."], "substrate": {"formula": "PrPt2", "space_group": "Fd-3m", "lattice_lengths_A": [7.769, 7.769, 7.769], "face": "(100)", "cells_in_the_ending": 1, "outer_planes_before_relaxing": "Pt₂, Pr at 1.0 Å, Pt₂ at 1.9 Å, Pr at 2.9 Å", "on_the_relaxed_bare_face": "each element's outermost atom lies at a depth of 0.0 Å for Pt and 0.5 Å for Pr", "bare_work_function_eV": 4.23}, "film": {"formula": "Mo2B", "space_group": "I4/mcm", "lattice_lengths_A": [5.533, 5.533, 4.753], "face": "(001)", "cells_in_the_ending": 1, "outer_planes_before_relaxing": "Mo₄, B₂ at 1.2 Å, Mo₄ at 2.4 Å", "on_the_relaxed_bare_face": "each element's outermost atom lies at a depth of 0.0 Å for Mo and 0.8 Å for B", "note": "The lattice lengths are the unstrained crystal's, and the bare levels the strained film's.", "bare_work_function_eV": 4.99}, "fit": "1 cell of Mo₂B(001) on 1 of PrPt₂(100), with [100] along [011], in 30.2 Å² and 48 atoms; the film is strained by −0.7% and −0.7% in the plane and +0.6% along its normal", "values": {"work_of_separation_J_per_m2": 3.9, "shortest_distance_across_A": 2.64, "contact_potential_eV": 0.76}, "standard_errors": {}, "definitions": {"work_of_separation_J_per_m2": "The energy to part the interface into two relaxed slabs, with the film still strained.", "shortest_distance_across_A": "The shortest distance between an atom of the substrate and one of the film.", "contact_potential_eV": "The film's work function less the substrate's, on the bare faces that join."}, "search": ["the learned potential PET-MAD, with D3's dispersion, relaxed 72 placings of 9 pairs of endings, and has a work of separation of 3.91 J/m² for this one", "PrPt₂ ends, before relaxing and in one cell of its face, in Pt₂, Pr at 1.0 Å, Pt₂ at 1.9 Å, Pr at 2.9 Å", "Mo₂B ends, before relaxing and in one cell of its face, in Mo₄, B₂ at 1.2 Å, Mo₄ at 2.4 Å", "the potential has no spin, and was given La in place of Pr"], "other_endings": ["in the same DFT with Mo₂B ending in B, Mo₄ at 1.2 Å, B₂ at 2.4 Å (the cut goes through a plane of B₂, and leaves it partly filled, with B), which ranks 0.18 J/m² behind: contact potential +0.85 eV and work of separation 3.71 J/m², with a bare work function of 5.08 eV for Mo₂B and B–Pt nearest across (its joined cell's furthest atom, of B, moved 0.22 Å)", "in the same DFT with Mo₂B ending in B₂, Mo₄ at 1.2 Å, B₂ at 2.4 Å, which ranks 0.47 J/m² behind: contact potential +0.93 eV and work of separation 3.47 J/m², with a bare work function of 5.16 eV for Mo₂B and B–Pt nearest across (its joined cell's furthest atom, of B, moved 0.54 Å)"], "bonding": "shortest distance across 2.64 Å (Mo–Pt, the film's atom first); contacts within 1.17 times their covalent radii and 0.7 Å of both atoms' shortest: Mo–Pt 23.2 per nm² at 2.64–3.23 Å, Mo–Pr 3.3 per nm² at 3.14 Å", "structure": {"cell_A": [[5.493, 0.0, 0.0], [0.0, 5.493, 0.0], [0.0, 0.0, 36.0]], "symbols": "Pr Pt Pt Pr Pt Pt Pr Pt Pt Pr Pt Pt Pr Pt Pt Pr Pt Pt B B Mo Mo Mo Mo B B Mo Mo Mo Mo B B Mo Mo Mo Mo B B Mo Mo Mo Mo B B Mo Mo Mo Mo", "substrate_atoms": 18, "positions_from_the_learned_potential_A": [[2.74, 2.76, 6.53], [4.17, 5.49, 7.48], [1.32, 0.0, 7.48], [5.49, 2.75, 8.44], [2.75, 1.39, 9.37], [2.74, 4.11, 9.36], [0.0, 0.0, 10.39], [1.38, 2.75, 11.36], [4.13, 2.75, 11.35], [2.75, 0.02, 12.38], [0.0, 4.11, 13.3], [5.49, 1.38, 13.31], [2.75, 2.78, 14.34], [4.15, 5.44, 15.22], [1.39, 5.48, 15.21], [0.01, 2.75, 16.49], [2.88, 1.43, 17.07], [2.7, 4.22, 17.29], [5.44, 1.61, 29.47], [2.69, 4.36, 29.44], [3.63, 2.55, 28.76], [1.76, 0.68, 28.76], [4.5, 5.29, 28.76], [0.89, 3.42, 28.77], [2.69, 4.36, 27.54], [5.44, 1.61, 27.64], [0.86, 5.33, 26.41], [4.53, 3.39, 26.41], [1.72, 2.52, 26.41], [3.67, 0.7, 26.41], [5.44, 1.61, 25.02], [2.69, 4.36, 25.37], [3.57, 2.58, 24.01], [1.82, 0.64, 24.01], [4.46, 5.24, 24.01], [0.92, 3.48, 24.01], [2.69, 4.36, 22.62], [5.44, 1.61, 23.02], [0.83, 5.34, 21.63], [4.56, 3.37, 21.66], [1.72, 2.5, 21.63], [3.69, 0.72, 21.61], [5.43, 1.61, 20.19], [2.71, 4.37, 20.66], [3.56, 2.66, 19.32], [1.76, 0.53, 19.28], [4.4, 5.2, 19.21], [0.94, 3.51, 19.35]], "relaxed_positions_A": [[2.74, 2.76, 6.53], [4.17, 5.49, 7.48], [1.32, 0.0, 7.48], [5.49, 2.75, 8.44], [2.75, 1.39, 9.37], [2.74, 4.11, 9.36], [0.0, 0.0, 10.39], [1.38, 2.75, 11.36], [4.13, 2.75, 11.35], [2.74, 0.02, 12.35], [-0.02, 4.11, 13.28], [5.48, 1.38, 13.26], [2.74, 2.8, 14.28], [4.12, 5.49, 15.18], [1.37, 5.49, 15.17], [-0.01, 2.8, 16.4], [2.8, 1.45, 17.02], [2.71, 4.25, 17.23], [5.44, 1.58, 29.44], [2.7, 4.32, 29.4], [3.63, 2.52, 28.73], [1.76, 0.64, 28.73], [4.51, 5.26, 28.73], [0.89, 3.39, 28.73], [2.7, 4.32, 27.5], [5.45, 1.58, 27.61], [0.86, 5.3, 26.37], [4.53, 3.35, 26.37], [1.72, 2.49, 26.37], [3.67, 0.67, 26.37], [5.44, 1.58, 24.99], [2.7, 4.33, 25.33], [3.58, 2.56, 23.99], [1.81, 0.6, 23.99], [4.46, 5.22, 23.99], [0.93, 3.43, 23.98], [2.71, 4.33, 22.6], [5.44, 1.57, 22.99], [0.84, 5.31, 21.6], [4.58, 3.34, 21.62], [1.73, 2.46, 21.6], [3.7, 0.69, 21.56], [5.43, 1.56, 20.18], [2.72, 4.33, 20.61], [3.6, 2.63, 19.26], [1.76, 0.5, 19.25], [4.42, 5.18, 19.19], [0.97, 3.43, 19.32]], "largest_force_eV_per_A": 0.055}, "run_times": ["structure search with the learned potential PET-MAD and D3 (48 atoms): 218 s on 16 vCPUs (Intel Xeon).", "r²SCAN+rVV10 relaxation of a slab in our DFT code, 7 runs (18 to 48 atoms): 48 to 209 s each on 16 vCPUs (AMD EPYC, Intel Xeon).", "r²SCAN+rVV10 single point of a slab in our DFT code, 7 runs (18 to 48 atoms): 31 to 165 s each on 16 vCPUs (Intel Xeon)."]}